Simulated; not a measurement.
{"formula": "Ba3SnO", "space_group": "Imma", "property": "band gap", "method": {"name": "HSE06, without phonons or spin–orbit coupling, but for the values that name the coupling", "program": "dft", "known_error": "In our tests HSE06 closed several narrow gaps, of up to 0.3 eV, and an optical one of 0.75 eV. A zero can also be false where the real crystal has a lower symmetry."}, "notes": ["The calculation keeps the crystal's symmetry, so it could miss a gap that needs orbitals or charges to order, or atoms to pair."], "caution": "The crystal's structure or ground state is in some doubt; see the notes after the results.", "values": {"band_gap_eV": 0.0, "band_gap_with_spin_orbit_eV": 0.0}, "structure": {"cell": {"a": 7.686, "b": 10.868, "c": 7.695}, "sites": [["Ba", "4e", 0, 0.25, 0.0211], ["Ba", "8g", 0.25, 0.5106, 0.25], ["Sn", "4e", 0, 0.25, 0.5002], ["O", "4a", 0, 0, 0]], "relaxed_in": "r²SCAN+rVV10", "starting_structure": "a guess, made by putting other elements into another crystal's structure, and relaxing or resizing it with learned potentials"}, "ground_state": {"method": "r²SCAN+rVV10", "program": "dft", "energy_above_hull_meV_per_atom": 0, "band_gap_eV": 0.0, "band_gap_with_spin_orbit_eV": 0.0, "magnetic_order": "none"}, "notes_on_the_results": {"notes": ["The valence and conduction bands overlap, by at least 0.17 eV.", "When HSE06 is made self-consistent with spin–orbit coupling, any gap is still under 0.05 eV.", "The remaining notes are on the crystal's structure and ground state.", "The crystal's relaxation began in space group Pnma with 20 atoms in the primitive cell, and ended within 0.03 Å of the higher symmetry of space group Imma.", "The ground state's bands, in r²SCAN+rVV10, touch or overlap only slightly, and that functional can close a real gap."]}, "run_times": {"this_property": ["HSE06 single point with band energies (10 atoms, 48 k-points, bands at 3 k-points): 92 s on 16 vCPUs (AMD EPYC).", "HSE06+SOC single point with band energies (10 atoms, 48 k-points, bands at 4 k-points): 2.8 min on 32 vCPUs (AMD EPYC).", "Together these used 1.9 vCPU-hours."]}}